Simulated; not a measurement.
{"reaction": "SiH3Cl → SiHCl + H2", "what": "Reductive elimination of H–H from chlorosilane, in the gas", "about": "Each species is calculated as one uncharged molecule in vacuum, in its lowest form found, whatever its form in a real solid, liquid or vapour. Molecules are chosen to fill series, and some have never been made.", "series": ["Reductive elimination of H–H from SiH3Z, in the gas"], "method": {"program": "The DFT code, in Gaussian basis sets, with all electrons and scalar relativity (X2C).", "structures": "Shapes, conformers and spins were searched with the learned potential OrbMol-v2. The lowest few of each spin were then relaxed in PBE0-D3(BJ), which also gave the harmonic vibrations. That used x2c-TZVPPall on C and H, and the energies' basis on other atoms.", "energies": "Single points on those structures, each with a search for lower electronic states, in x2c-TZVPPall (quadruple zeta from K on) with added diffuse functions, and with no counterpoise correction. Open shells are unrestricted, and so is a singlet where that lowers it. Each species has the spin that is lowest in ωB97M-V, which is the main method. ωB97M(2) is a double hybrid.", "CCSD(T)": "On restricted Hartree–Fock orbitals, in x2c-TZVPPall, plus MP2's change on going to x2c-QZVPPall with added diffuse functions. Hf to Hg instead have cc-pwCVTZ-PP and cc-pwCVQZ-PP, with core potentials. The valence is correlated, with any shells just under it, and the rest is frozen. It isn't extrapolated to a complete basis.", "thermal_terms": "An ideal gas at 1 bar, of rigid rotors with PBE0-D3(BJ)'s unscaled harmonic vibrations. The entropy of modes under about 100 cm⁻¹ is damped by Grimme's formula. Only one conformer counts, so entropies and free energies of floppy molecules are rough. All the methods share these terms, and the spin–orbit shift.", "charges_and_bond_orders": "Intrinsic charges and spin populations come from the DFT code's own form of intrinsic atomic orbitals, and bond orders are Wiberg–Mayer indices in similar orbitals.", "spin_orbit_coupling": "Only degenerate radicals' first-order lowering is counted, from their PBE0 orbitals, or for a free atom from the DFT code's built-in PBE atom."}, "check_against_measurements": "On 16 measured enthalpies of reductive elimination (of H2, CH4, SiH4 or a halogen, mostly from groups 13 and 14), ωB97M-V is off by a mean of 11 kJ/mol (3.7%), and passes the marks that were set beforehand. Its changes between like molecules are 14% off, and 16 of the 16 clear ones have the right sign. The other methods' mean errors are PBE0-D3(BJ) 2.6% on 17, r²SCAN-D4 5.1% on 17, ωB97M(2) 2.3%, CCSD(T) 2.1% on 17. Cases that the two ωB97M functionals were probably fitted to don't count for those.", "check_of_the_search": "Of 139 random reactions that were searched again, with 2.5 times the effort and other random starts, 0 of 263 species and 2 of 32 saddles came out over 4 kJ/mol lower. The largest fall in a barrier was 41 kJ/mol (13%). The reaction enthalpies moved by a mean of 0.1 kJ/mol (0.04%). That leaves out 1 whose repeat hadn't ended.", "products_less_reactants": {"enthalpy_at_298_K_kJ_per_mol": {"ωB97M-V": 191.5, "PBE0-D3(BJ)": 206.2, "r²SCAN-D4": 210.2, "ωB97M(2)": 197.9, "CCSD(T)": 196.2}, "agreement": "The 5 values agree on its sign. They span 19 kJ/mol, or 10% of ωB97M-V's.", "its_parts_kJ_per_mol": {"ωB97M-V electronic energy": 205.8, "spin–orbit shift": 0.0, "PBE0-D3(BJ) zero-point energy": -22.1, "heating to 298 K": 7.9}, "PBE0-D3(BJ)_entropy_at_298_K_J_per_mol_K": 131, "ωB97M-V_Gibbs_energy_at_1_bar_kJ_per_mol": {"298 K": 152, "500 K": 125, "700 K": 97}, "D3(BJ)_dispersion's_part_of_PBE0's_value_kJ_per_mol": 2.2}, "barrier": {"path": "One step, in the reactant's spin, in which a hydrogen moves from the centre to the ligand, which leaves. No other mechanism was searched, and one may be faster.", "search": "It's the lowest found in 16 tries with the learned potential OrbMol-v2, refined in PBE0-D3(BJ). It was followed downhill to both sides in PBE0-D3(BJ) too.", "check_against_measurements": "A check on 9 measured activation energies (of β-hydride elimination from alkyls of B, Al and Ga, and of the decay of SiH4, Si2H6 and GeH4) missed its marks, as only 5 gave a saddle in PBE0. With ωB97M-V added for such saddles, 9 of the same cases give one, and ωB97M-V is off by a mean of 10 kJ/mol (6.3%), and most on Si2H6, whose saddle lies under its products. Its changes between like molecules are 83% off, and too few are clear for a verdict.", "from_the_separate_reactants_to_the_saddle_without_tunnelling": {"enthalpy_at_298_K_kJ_per_mol": {"ωB97M-V": 261.2, "PBE0-D3(BJ)": 249.0, "r²SCAN-D4": 244.5, "ωB97M(2)": 272.2, "CCSD(T)": 265.0}, "agreement": "The 5 values agree on its sign. They span 28 kJ/mol, or 11% of ωB97M-V's.", "its_parts_kJ_per_mol": {"ωB97M-V electronic energy": 272.8, "spin–orbit shift": 0.0, "PBE0-D3(BJ) zero-point energy": -11.8, "heating to 298 K": 0.2}, "PBE0-D3(BJ)_entropy_at_298_K_J_per_mol_K": 16, "ωB97M-V_Gibbs_energy_at_1_bar_kJ_per_mol": {"298 K": 256, "500 K": 253, "700 K": 250}, "D3(BJ)_dispersion's_part_of_PBE0's_value_kJ_per_mol": -0.1}, "saddle_in_PBE0-D3(BJ)": {"imaginary_wavenumber_cm⁻¹": 1207, "breaking": [{"bond": "Si–H", "length_Å": 1.658, "order": 0.78}, {"bond": "Si–H", "length_Å": 1.511, "order": 0.73}], "forming": [{"bond": "H–H", "length_Å": 1.214, "order": 0.18}], "moving_hydrogen's_intrinsic_charge_e": 0.03, "centre's_intrinsic_charge_e": 0.32, "atoms_Å": "Si 0.000 0.000 0.000; H 1.279 0.611 -0.524; H 0.705 1.498 0.074; H -0.191 0.403 1.414; Cl -1.634 0.564 -1.135"}}, "rates": {"method": "Transition-state theory for this one path, with no tunnelling or recrossing. It's capped where the step or its reverse would outrun the collisions of hard spheres 5 Å across. It's the forward rate alone, in the high-pressure limit, so a small molecule at a reactor's pressure can be far slower, and a surface far faster. The rates aren't checked against measurements, and an error of 10 kJ/mol changes one 8-fold at 300 °C. The methods share their entropies, whose error can be tenfold too, and isn't in the spread.", "200 °C": {"log10_of_the_rate_per_s": {"ωB97M-V": -15.0, "PBE0-D3(BJ)": -13.6, "r²SCAN-D4": -13.1, "ωB97M(2)": -16.2, "CCSD(T)": -15.4}, "spread_across_methods_in_powers_of_ten": 3.1, "in_ωB97M-V": {"set_by": "the saddle", "ΔH_kJ_per_mol": 261, "log10_of_the_prefactor_of_exp(−ΔH/RT)_per_s": 13.8}}, "300 °C": {"log10_of_the_rate_per_s": {"ωB97M-V": -9.9, "PBE0-D3(BJ)": -8.8, "r²SCAN-D4": -8.4, "ωB97M(2)": -10.9, "CCSD(T)": -10.2}, "spread_across_methods_in_powers_of_ten": 2.5, "in_ωB97M-V": {"set_by": "the saddle", "ΔH_kJ_per_mol": 261, "log10_of_the_prefactor_of_exp(−ΔH/RT)_per_s": 13.9}}, "400 °C": {"log10_of_the_rate_per_s": {"ωB97M-V": -6.3, "PBE0-D3(BJ)": -5.3, "r²SCAN-D4": -5.0, "ωB97M(2)": -7.1, "CCSD(T)": -6.6}, "spread_across_methods_in_powers_of_ten": 2.1, "in_ωB97M-V": {"set_by": "the saddle", "ΔH_kJ_per_mol": 261, "log10_of_the_prefactor_of_exp(−ΔH/RT)_per_s": 14.0}}}, "species": [{"species": "SiH3Cl", "name": "chlorosilane", "formula": "H3ClSi", "spin": "singlet", "starts_relaxed": {"by the learned potential": 16, "by DFT, until clearly higher": 3}, "in_PBE0-D3(BJ)": {"bonds_to_the_centre": [{"ligand": "H", "count": 3, "distances_Å": {"Si–H": 1.48}, "bond_order": 0.94, "relaxed_force_constant_N_per_m": 290, "ligand's_intrinsic_charge_e": -0.12}, {"ligand": "Cl", "count": 1, "distances_Å": {"Si–Cl": 2.055}, "bond_order": 0.91, "relaxed_force_constant_N_per_m": 284, "ligand's_intrinsic_charge_e": -0.34}], "angles_degrees": {"Cl–Si–H": [108], "H–Si–H": [110]}, "centre's_charge_e": {"intrinsic": 0.7, "Bader": 2.76}, "dipole_moment_D": 1.29, "highest_filled_level_eV": -9.04, "orbital_gap_eV": 8.58, "zero_point_energy_kJ_per_mol": 68.4, "entropy_at_298_K_J_per_mol_K": 251, "strongest_harmonic_infrared_bands_[cm⁻¹,km/mol]": [[548, 68], [654, 44], [940, 341], [2242, 52], [2255, 182]], "atoms_Å": "Si 0.000 0.000 0.000; H 1.077 -0.801 -0.624; H 0.398 1.422 0.091; H -0.330 -0.532 1.341; Cl -1.676 -0.131 -1.182"}}, {"species": "SiHCl", "name": "chlorohydridosilicon", "formula": "HClSi", "spin": "singlet", "spins_tried": ["singlet", "triplet"], "starts_relaxed": {"by the learned potential": 14, "by DFT, until clearly higher": 6}, "in_PBE0-D3(BJ)": {"bonds_to_the_centre": [{"ligand": "H", "count": 1, "distances_Å": {"Si–H": 1.529}, "bond_order": 0.96, "relaxed_force_constant_N_per_m": 231, "ligand's_intrinsic_charge_e": -0.13}, {"ligand": "Cl", "count": 1, "distances_Å": {"Si–Cl": 2.079}, "bond_order": 1.1, "relaxed_force_constant_N_per_m": 252, "ligand's_intrinsic_charge_e": -0.29}], "angles_degrees": {"Cl–Si–H": [95]}, "centre's_charge_e": {"intrinsic": 0.42, "Bader": 1.43}, "dipole_moment_D": 0.99, "highest_filled_level_eV": -7.02, "orbital_gap_eV": 4.02, "zero_point_energy_kJ_per_mol": 20.0, "entropy_at_298_K_J_per_mol_K": 251, "strongest_harmonic_infrared_bands_[cm⁻¹,km/mol]": [[521, 101], [808, 45], [2012, 273]], "atoms_Å": "Si 0.000 0.000 0.000; H -1.353 -0.697 0.141; Cl 0.801 -1.442 -1.264"}}, {"species": "H2", "name": "hydrogen", "formula": "H2", "smiles": "[H][H]", "spin": "singlet"}], "run_times": ["search over shapes, conformers and spins, with the learned potential OrbMol-v2, 3 runs (2 to 5 atoms): 10 to 13 s each on 4 vCPUs (AMD EPYC).", "PBE0-D3(BJ) relaxations and vibrations, in the DFT code, 3 runs (2 to 5 atoms): 3 to 22 s each on 4 vCPUs (AMD EPYC).", "single points in four functionals, with PBE0's charges and bond orders, in the DFT code, 4 runs (2 to 5 atoms): 10 to 24 s each on 4 vCPUs (AMD EPYC).", "CCSD(T) in a triple-zeta basis, and MP2 in a quadruple-zeta one, in the DFT code, 4 runs (2 to 5 atoms): 3 to 12 s each on 4 vCPUs (AMD EPYC).", "search for the saddle point, with the learned potential OrbMol-v2 (5 atoms): 53 s on 4 vCPUs (AMD EPYC).", "PBE0-D3(BJ) saddle search and vibrations, in the DFT code (5 atoms): 40 s on 4 vCPUs (AMD EPYC)."]}